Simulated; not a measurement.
{"material": "amorphous SiO₂/largely crystalline HfO₂ with an oxide layer of 75% Sr and 25% Eu", "family": "dipole layers between amorphous silica and largely crystalline hafnia", "design": {"dopant": "Eu", "codopant": "Sr", "share": 75}, "added_cations_1e14_per_cm2": {"Eu": 1.81, "Sr": 5.44}, "method": "Learned potentials made this structure. NEP89 quenched the two films, and PET-MAD relaxed them, and then, with every mass set to 25 u, melted the middle of the stack at 5000 K, held it at 3200 K for 4.5 ps, cooled it to 1400 K in 9 ps and then to 100 K, and relaxed it. r²SCAN in VASP at 420 eV (PAW, Γ point, dipole correction) then relaxed it for up to 12 steps, towards 0.12 eV/Å. Atoms tagged 0 stayed where the potentials put them, and those tagged 2 moved as one body. A threshold shift is the vacuum step of a blank, which is the same stack with a layer of HfO₂, less this stack's. The learned potential is poor for open 4f shells, so it melted Y in place of Eu, and only the DFT relaxation tells the two apart. There Eu is trivalent, with its 4f electrons held in the core, so their levels are left out of the gap. Our DFT code has no PAW file of Eu, Gd or Yb with 4f in the core, so VASP calculated these cells. The undoped ones are our DFT code's.", "check_against_measurements": "This method missed its check: for six elements, differences between mean shifts were 0.32 V off, where 0.25 was allowed and predicting no change gives 0.44. That supports a large change's direction, and not its size. The other quantities are unchecked. No measured shift was compared for Eu. Measured with Sr alone, in other stacks: the most negative of five caps of unknown dose (Kirsch et al., Applied Physics Letters, 2008), whose shifts were 0.25 to 0.6 V in size (Sivasubramani et al., VLSI Symposium 2007).", "limits": "There is no silicon channel, gate metal or fixed charge, and the layer was put at the interface by hand. The potentials have no explicit long-range electrostatics. PET-MAD's energies favour large dipoles more than r²SCAN's do, so it probably exaggerates differences between layers. The slab's free faces can set its gap. The melt's height is fixed by an assumed volume for each oxide, which the added thickness mostly repeats.", "note": "This is one small glass. Its step scatters from glass to glass by 0.6 to 1.2 V, depending on the layer, so only the mean of many is a prediction. A state's shares are of its weight inside VASP's PAW spheres, and another division would give other shares.", "zero_of_the_shifts": "The blank only adds HfO₂ to HfO₂, which should shift nothing, yet its vacuum step lies 0.26 ± 0.05 V from that of the stack with no layer, for an unknown cause. So the zero of these shifts is unsure by about that much, and those from the blank were mostly more negative than the measured ones.", "threshold_shift_of_all_cells_V": {"mean": -1.008, "standard_error": 0.083, "cells": 128, "mean_from_the_stack_with_no_layer": -0.743}, "r2SCAN": {"vacuum_step_hafnia_less_silica_eV": 1.16, "slab_gap_eV": 3.053, "highest_filled_state_shares": {"O": 0.94, "Si": 0.0, "Hf": 0.06, "Eu": 0.0, "Sr": 0.0}, "lowest_empty_state_shares": {"O": 0.56, "Si": 0.32, "Hf": 0.01, "Eu": 0.0, "Sr": 0.11}, "threshold_shift_V": -1.934, "largest_force_left_eV_per_angstrom": 0.085, "dopants": {"Eu": {"effective_coordination_number": 5.37, "oxygen_bond_angstrom": 2.335, "share_of_its_oxygens_on_Si": 0.27, "share_of_its_oxygens_on_Hf": 0.82}, "Sr": {"effective_coordination_number": 5.17, "oxygen_bond_angstrom": 2.555, "share_of_its_oxygens_on_Si": 0.69, "share_of_its_oxygens_on_Hf": 0.42}}, "Si_O_Si_bridges": 40, "oxygens_on_one_Si": 16, "O_O_bonds": 0}, "structure_from_the_learned_potentials": {"cell_angstrom": [10.5, 10.5, 29.0], "elements": "O O O O O O Si O O O O Si O Si O O O O O O Si Si O O O Si O O Si Si O O Si O O O Si Si O O O Si O Si O Si O O O O O Si Si Si O O Si Si O Si O Si O Si O O O Si O O O Si O O O Hf O O O Hf Hf Hf O O O Hf Hf O O O O O O O O O O O Hf O O Hf O Hf O Hf O O Hf Hf O O Hf O O Hf Hf Hf O O O O O Hf Hf Hf O O O O O O Hf O O O Hf Hf O O Hf Hf O O Eu Sr Eu Sr O O O Sr O O O O Sr Sr O Sr O", "tags": "10001101011011010100010001101011110100110100101110011000110110110010001012112222121121221212222111111221211221212112211222212111121221121112221211111111111111111", "positions_angstrom": [[1.731, 9.357, 14.652], [0.661, 9.747, 8.032], [6.392, 0.08, 5.767], [7.056, 6.276, 7.657], [0.894, 7.017, 13.153], [6.543, 4.466, 9.58], [3.548, 4.322, 8.278], [0.613, 1.358, 14.684], [1.014, 5.761, 5.409], [2.205, 8.734, 10.084], [6.107, 0.016, 13.916], [2.032, 4.522, 5.708], [4.151, 6.827, 11.511], [7.599, 8.985, 9.554], [0.21, 8.219, 5.914], [8.616, 2.151, 9.303], [8.786, 9.761, 6.757], [3.566, 5.506, 9.383], [6.623, 9.384, 8.181], [3.448, 2.837, 8.926], [7.683, 5.137, 8.588], [5.218, 1.233, 14.632], [4.848, 4.446, 7.309], [6.923, 8.059, 5.831], [3.56, 4.6, 5.056], [9.909, 6.824, 9.293], [2.154, 5.031, 11.706], [0.083, 6.417, 7.82], [1.621, 9.99, 9.309], [8.781, 2.547, 7.781], [9.091, 8.279, 9.262], [0.324, 6.575, 10.608], [9.714, 0.738, 15.335], [7.356, 10.168, 16.204], [0.452, 0.403, 5.653], [0.648, 10.388, 12.519], [10.4, 6.648, 6.21], [6.131, 1.59, 6.334], [10.01, 4.903, 12.702], [9.236, 1.529, 11.702], [1.228, 3.154, 5.259], [0.668, 5.828, 12.1], [7.602, 1.926, 6.893], [0.953, 1.858, 6.22], [7.573, 8.188, 14.214], [5.069, 4.354, 5.702], [8.701, 5.789, 9.644], [6.701, 8.003, 10.412], [6.701, 2.313, 11.085], [2.431, 1.623, 6.829], [10.278, 2.245, 7.274], [0.312, 1.131, 11.509], [8.03, 1.468, 10.638], [3.51, 1.493, 8.022], [5.62, 2.829, 5.382], [5.017, 1.381, 7.488], [7.396, 9.729, 14.645], [6.213, 3.886, 11.109], [8.871, 6.285, 5.724], [3.602, 5.429, 11.043], [0.659, 0.542, 10.053], [7.275, 6.494, 6.065], [4.491, 4.034, 11.335], [1.522, 0.232, 13.896], [2.263, 4.556, 7.32], [8.531, 4.134, 7.649], [7.742, 10.416, 10.297], [10.399, 9.663, 6.586], [6.222, 5.468, 5.31], [3.064, 0.186, 8.831], [8.944, 2.116, 15.641], [7.186, 9.444, 6.646], [0.633, 4.453, 16.689], [4.115, 10.287, 23.932], [4.126, 6.545, 20.256], [9.252, 7.761, 19.784], [9.352, 2.64, 21.93], [7.611, 7.847, 23.886], [7.617, 10.289, 23.934], [5.862, 3.888, 23.514], [5.816, 7.664, 19.647], [7.614, 1.229, 22.409], [7.585, 6.712, 20.309], [9.851, 9.52, 19.452], [4.113, 2.594, 23.881], [0.419, 0.225, 18.399], [4.118, 6.474, 22.408], [9.364, 0.11, 22.12], [0.594, 6.863, 20.198], [4.112, 5.037, 23.94], [0.844, 3.779, 19.703], [2.358, 2.634, 21.929], [0.618, 5.034, 23.944], [9.359, 7.888, 21.929], [5.866, 0.111, 22.117], [2.212, 6.4, 18.24], [6.265, 2.114, 15.506], [7.06, 3.476, 17.6], [2.53, 2.538, 19.712], [9.273, 1.574, 18.194], [7.619, 1.46, 20.295], [5.867, 9.139, 23.506], [5.86, 2.637, 21.926], [4.157, 5.695, 17.858], [7.612, 5.038, 23.944], [9.412, 2.659, 19.841], [4.274, 7.842, 17.975], [0.608, 2.592, 23.885], [9.361, 3.888, 23.519], [5.918, 0.321, 19.899], [5.866, 5.358, 22.124], [4.122, 1.404, 20.324], [7.614, 6.477, 22.414], [2.222, 1.363, 18.063], [10.245, 10.257, 16.512], [2.368, 9.136, 23.507], [0.618, 6.471, 22.412], [7.355, 1.575, 17.104], [3.443, 3.914, 18.608], [2.374, 7.883, 21.922], [7.607, 2.595, 23.887], [4.121, 7.844, 23.88], [9.366, 5.362, 22.132], [2.618, 7.856, 19.659], [4.114, 1.225, 22.407], [0.517, 5.308, 18.456], [0.594, 1.366, 20.223], [5.658, 0.832, 18.033], [1.908, 9.282, 18.454], [0.623, 7.842, 23.879], [4.421, 9.298, 19.908], [2.366, 5.356, 22.122], [9.365, 9.14, 23.512], [4.077, 0.677, 15.645], [6.177, 6.162, 18.15], [0.616, 10.283, 23.938], [2.866, 2.882, 12.753], [7.888, 5.236, 17.606], [4.287, 5.034, 16.085], [2.362, 0.108, 22.118], [0.613, 1.224, 22.411], [2.364, 3.887, 23.514], [7.072, 9.192, 19.475], [5.867, 7.886, 21.922], [10.178, 3.902, 14.823], [6.158, 4.37, 14.732], [3.816, 10.059, 17.516], [7.925, 6.804, 12.242], [8.934, 10.32, 14.234], [9.076, 4.468, 19.047], [1.232, 2.413, 11.707], [2.607, 8.473, 12.498], [2.831, 0.892, 13.238], [8.408, 5.155, 15.664], [4.691, 2.489, 13.681], [1.924, 3.675, 14.179], [10.198, 8.004, 15.317], [2.904, 2.999, 16.281], [6.795, 4.732, 12.307], [4.496, 8.042, 9.396], [9.485, 6.769, 17.96]]}, "structure_after_r2SCAN": {"cell_angstrom": [10.5, 10.5, 29.0], "elements": "O O O O O O Si O O O O Si O Si O O O O O O Si Si O O O Si O O Si Si O O Si O O O Si Si O O O Si O Si O Si O O O O O Si Si Si O O Si Si O Si O Si O Si O O O Si O O O Si O O O Hf O O O Hf Hf Hf O O O Hf Hf O O O O O O O O O O O Hf O O Hf O Hf O Hf O O Hf Hf O O Hf O O Hf Hf Hf O O O O O Hf Hf Hf O O O O O O Hf O O O Hf Hf O O Hf Hf O O Eu Sr Eu Sr O O O Sr O O O O Sr Sr O Sr O", "tags": "10001101011011010100010001101011110100110100101110011000110110110010001012112222121121221212222111111221211221212112211222212111121221121112221211111111111111111", "positions_angstrom": [[1.946, 9.434, 14.642], [0.661, 9.747, 8.032], [6.392, 0.08, 5.767], [7.056, 6.276, 7.657], [1.005, 7.07, 13.117], [6.563, 4.467, 9.582], [3.548, 4.322, 8.278], [0.922, 1.478, 14.648], [1.014, 5.761, 5.409], [2.229, 8.738, 10.094], [6.409, 0.189, 13.88], [2.032, 4.522, 5.708], [4.271, 6.848, 11.467], [7.622, 9.026, 9.57], [0.21, 8.219, 5.914], [8.663, 2.171, 9.306], [8.786, 9.761, 6.757], [3.605, 5.518, 9.357], [6.623, 9.384, 8.181], [3.448, 2.837, 8.926], [7.683, 5.137, 8.588], [5.509, 1.4, 14.591], [4.848, 4.446, 7.309], [6.923, 8.059, 5.831], [3.56, 4.6, 5.056], [9.909, 6.85, 9.285], [2.218, 5.112, 11.633], [0.083, 6.417, 7.82], [1.626, 9.988, 9.321], [8.781, 2.547, 7.781], [9.09, 8.302, 9.225], [0.346, 6.649, 10.577], [10.017, 0.911, 15.324], [7.679, 10.41, 16.191], [0.452, 0.403, 5.653], [0.856, 10.457, 12.518], [10.4, 6.648, 6.21], [6.131, 1.59, 6.334], [10.107, 4.969, 12.631], [9.368, 1.559, 11.698], [1.228, 3.154, 5.259], [0.758, 5.904, 12.045], [7.602, 1.926, 6.893], [0.953, 1.858, 6.22], [7.85, 8.378, 14.248], [5.069, 4.354, 5.702], [8.714, 5.805, 9.625], [6.738, 8.052, 10.444], [6.82, 2.374, 11.14], [2.431, 1.623, 6.829], [10.278, 2.245, 7.274], [0.459, 1.19, 11.523], [8.129, 1.506, 10.674], [3.51, 1.493, 8.022], [5.62, 2.829, 5.382], [5.017, 1.381, 7.488], [7.693, 9.934, 14.638], [6.301, 3.937, 11.149], [8.871, 6.285, 5.724], [3.677, 5.465, 11.016], [0.697, 0.575, 10.046], [7.275, 6.494, 6.065], [4.572, 4.074, 11.317], [1.772, 0.309, 13.874], [2.263, 4.556, 7.32], [8.531, 4.134, 7.649], [7.798, 10.465, 10.286], [10.399, 9.663, 6.586], [6.222, 5.468, 5.31], [3.064, 0.186, 8.831], [9.26, 2.31, 15.598], [7.186, 9.444, 6.646], [0.994, 4.748, 16.691], [4.474, 10.581, 23.896], [4.479, 6.824, 20.243], [9.56, 8.076, 19.781], [9.71, 2.935, 21.894], [7.97, 8.141, 23.85], [7.976, 10.584, 23.898], [6.221, 4.182, 23.478], [6.16, 7.933, 19.635], [7.972, 1.524, 22.373], [7.932, 6.974, 20.279], [10.184, 9.82, 19.447], [4.471, 2.888, 23.845], [0.757, 0.486, 18.386], [4.476, 6.768, 22.372], [9.723, 0.404, 22.084], [0.926, 7.145, 20.164], [4.47, 5.332, 23.904], [1.185, 4.04, 19.658], [2.716, 2.928, 21.893], [0.976, 5.328, 23.908], [9.718, 8.182, 21.893], [6.225, 0.405, 22.081], [2.563, 6.61, 18.261], [6.567, 2.274, 15.457], [7.412, 3.792, 17.347], [2.875, 2.788, 19.705], [9.62, 1.856, 18.156], [7.981, 1.735, 20.261], [6.225, 9.434, 23.47], [6.219, 2.932, 21.89], [4.495, 5.932, 17.879], [7.971, 5.333, 23.908], [9.777, 2.918, 19.82], [4.597, 8.066, 17.981], [0.966, 2.886, 23.849], [9.72, 4.183, 23.483], [6.293, 0.582, 19.897], [6.224, 5.653, 22.088], [4.476, 1.664, 20.281], [7.973, 6.772, 22.378], [2.543, 1.632, 18.048], [10.542, 10.462, 16.528], [2.727, 9.43, 23.471], [0.977, 6.766, 22.376], [7.694, 1.837, 17.076], [3.816, 4.15, 18.621], [2.732, 8.177, 21.886], [7.965, 2.89, 23.851], [4.48, 8.139, 23.844], [9.724, 5.656, 22.096], [2.933, 8.08, 19.653], [4.473, 1.519, 22.371], [0.837, 5.586, 18.469], [0.943, 1.636, 20.188], [6.053, 1.127, 18.035], [2.232, 9.534, 18.495], [0.981, 8.136, 23.843], [4.814, 9.571, 19.872], [2.724, 5.65, 22.086], [9.724, 9.435, 23.476], [4.361, 0.864, 15.595], [6.507, 6.406, 18.153], [0.974, 10.577, 23.902], [3.09, 2.905, 12.727], [8.227, 5.545, 17.596], [4.607, 5.281, 16.095], [2.721, 0.402, 22.082], [0.972, 1.518, 22.375], [2.722, 4.182, 23.478], [7.452, 9.442, 19.484], [6.226, 8.181, 21.886], [10.478, 4.129, 14.835], [6.497, 4.543, 14.821], [4.167, 10.302, 17.554], [8.082, 6.905, 12.32], [9.223, 10.511, 14.217], [9.397, 4.696, 18.982], [1.418, 2.452, 11.692], [2.782, 8.488, 12.552], [3.084, 0.926, 13.166], [8.781, 5.556, 15.637], [4.937, 2.614, 13.62], [2.232, 3.804, 14.128], [10.345, 8.105, 15.413], [3.24, 3.243, 16.279], [6.881, 4.847, 12.3], [4.534, 8.084, 9.39], [9.812, 7.049, 17.957]]}, "run_times": ["melt and quench of 2 cells with the learned potential PET-MAD, 64 runs (161 atoms): 1,931 to 5,747 s each on 4 vCPUs (AMD EPYC, Intel Xeon).", "r²SCAN relaxation in VASP, 128 runs (161 atoms): 1,063 to 5,224 s each on 16 vCPUs (AMD EPYC, Intel Xeon).", "HSE06 single point in VASP, 4 runs (161 atoms): 1,303 to 2,457 s each on 16 vCPUs (AMD EPYC, Intel Xeon)."]}